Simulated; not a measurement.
{"formula": "Ba2PdF6", "space_group": "Cmce", "property": "band gap", "method": {"name": "HSE06, without phonons or spin–orbit coupling, but for the values that name the coupling", "program": "dft", "known_error": "We have no test on such crystals, and in our tests on nine compounds of Pd, Pt or Ir without moments, none an oxide, fluoride or chloride, HSE06 missed the measured gap by 0.3 eV on average, either way."}, "notes": ["If this gap lies between the filled and the empty d levels of Pd, excitations within that shell can absorb light far below it.", "Coordinates of k are in the reciprocal axes of the conventional cell."], "structure": {"cell": {"a": 17.075, "b": 6.201, "c": 6.196}, "sites": [["Ba", "8d", 0.3396, 0, 0], ["Pd", "4a", 0, 0, 0], ["F", "8e", 0.25, 0.2442, 0.25], ["F", "16g", 0.0826, 0.1581, 0.8416]], "relaxed_in": "r²SCAN", "starting_structure": "a measured one from the Crystallography Open Database"}, "values": {"band_gap_eV": 4.1, "gap_type": "indirect, but nearly direct", "valence_top_at": "zone-boundary point k = (1, 0, 0)", "conduction_bottom_at": "zone-boundary point k = (0.5, 0.5, 0.5)", "least_direct_gap_eV": 4.13, "least_direct_gap_at": "zone-boundary point k = (0.5, 0.5, 0.5)", "band_gap_with_spin_orbit_eV": 4.04}, "ground_state": {"method": "r²SCAN", "program": "dft", "energy_above_hull_meV_per_atom": 0, "band_gap_eV": 2.21, "magnetic_order": "none"}, "notes_on_the_results": {"notes": ["The gap with spin–orbit coupling is HSE06's, less the 0.06 eV that the coupling takes from the gap in r²SCAN on this structure."]}, "run_times": {"this_property": ["HSE06 single point with band energies (18 atoms, 36 k-points, bands at 1 k-point): 46 s on 16 vCPUs (AMD EPYC).", "r²SCAN+SOC single point with band energies (18 atoms, 36 k-points, with a search for the band edges): 8.2 min on 16 vCPUs (AMD EPYC).", "Together these used 2.4 vCPU-hours.", "Of these, the runs added for a study of the band edges with spin–orbit coupling used 2.2 vCPU-hours."]}}